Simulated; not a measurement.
{"formula": "SrPTe3", "space_group": "P2_1/c", "property": "point defect", "of": {"defect": "S on P's site"}, "method": {"name": "DD-RSH-CAM supercell at one k-point, with the atoms held where r²SCAN+rVV10 left them after a search in PBEsol, and corrected for its size", "program": "VASP 6.6.1, with our DFT code for the band gap and the permittivities, and pydefect 0.10.1 for the correction", "known_error": "Seventeen donors' levels were 0.19 eV from measured ones on average, but the six deeper than 0.1 eV were 0.4 off and the worst 1.7."}, "notes": ["Charges from +1 to −3 were calculated, in a supercell of 60 atoms whose images lie 11.2 Å apart. There, at one mean-value k-point, away from Γ, VASP relaxed 21 defect structures with PBEsol, and then, with r²SCAN+rVV10, the best at each charge that the defect held. A relaxation stops, often at its first step in the second functional, once it is predicted to gain under 4 meV more in the first or 8 meV in the second, and that gain is counted. One that runs out of steps may have up to 50 meV left. The size correction (after Kumagai and Oba) uses a static permittivity of 11.3 to 13.6 by axis.", "Only the nearest neighbours are listed, so longer bonds may be left out.", "The remaining notes are on the crystal's structure and ground state.", "The gap in r²SCAN+rVV10 is typically 20 to 30% too narrow, by our tests."], "caution": "Some of these results are doubtful; see the notes after them.", "values": {"host_band_gap_eV": 1.94, "stable_charges": [1, -1, -2, -3], "transition_levels": [{"charges": "+1/-1", "above_valence_band_eV": 1.29, "below_conduction_band_eV": 0.65}, {"charges": "-1/-2", "above_valence_band_eV": 1.71, "below_conduction_band_eV": 0.24}, {"charges": "-2/-3", "above_valence_band_eV": 1.78, "below_conduction_band_eV": 0.16}]}, "structure": {"cell": {"a": 7.653, "b": 8.181, "c": 12.729, "beta": 124.59}, "sites": [["Sr", "4e", 0.2223, 0.1022, 0.2546], ["P", "4e", 0.1124, 0.6027, 0.0591], ["Te", "4e", 0.1226, 0.1913, 0.9482], ["Te", "4e", 0.2696, 0.715, 0.9503], ["Te", "4e", 0.3774, 0.0102, 0.7705]], "relaxed_in": "r²SCAN+rVV10", "starting_structure": "a calculated one from the Alexandria database"}, "ground_state": {"method": "r²SCAN+rVV10", "program": "our DFT code", "energy_above_hull_meV_per_atom": 32, "magnetic_order": "none"}, "notes_on_the_results": {"notes": ["VASP then ran DD-RSH-CAM on five of the defect's structures and on the perfect cell, with the atoms held. Those are the states that were stable in r²SCAN or might become so, and the hybrid hasn't tested any other charge. The valence-band top is the perfect cell's highest level, moved by r²SCAN's step from its k-point to the true top, and the gap of 1.9 eV is DD-RSH-CAM's by our DFT code. These values leave out spin–orbit coupling, which narrows the ground state's gap by 0.06 eV. DD-RSH-CAM's share of exact exchange falls from 100% at short range to 11% at long range, which is the inverse of the crystal's electronic permittivity, and is half way between at 0.4 Å.", "As the Fermi level rises through the gap, the defect's charge goes from +1 to −1, then −2, then −3. (+1/−1) lies 1.29 eV above the valence-band top and 0.65 eV below the conduction-band bottom. It takes more than one electron at once (negative U), and there the charge 0 lies 0.33 eV higher. (−1/−2) lies 1.71 eV above the valence-band top and 0.24 eV below the conduction-band bottom. (−2/−3) lies 1.78 eV above the valence-band top and 0.16 eV below the conduction-band bottom.", "Counting from the valence-band top, the study from r²SCAN+rVV10's energies, in HSE06's gap of 1.9 eV, has (+1/−1) at 1.13 eV; (−1/−2) at 1.59 eV; (−2/−3) at 1.78 eV. That puts (+1/−1) 0.72 eV, (−1/−2) 0.26 eV and (−2/−3) 0.07 eV below HSE06's conduction-band bottom.", "At a charge of +1, it has 1 P at 2.18 Å and 1 Te at 2.45 Å, where P had 1 P at 2.26 Å and 3 Te at 2.43 to 2.47 Å (of which 2 Te are now 2.75 to 3.22 Å away), and one Te atom has moved 0.8 Å away from the defect's site. At a charge of −1, it has 3 Te at 2.46 to 2.70 Å, where P had 1 P at 2.26 Å and 3 Te at 2.43 to 2.47 Å (of which 1 P is now 3.51 Å away), and lies 1.4 Å off the site. At a charge of −2, with one unpaired electron and 69% of the atoms' spin on three Te, it has 3 Te at 2.52 to 2.66 Å, where P had 1 P at 2.26 Å and 3 Te at 2.43 to 2.47 Å (of which 1 P is now 3.36 Å away), and lies 1.3 Å off the site. At a charge of −3, it has 2 Te at 2.49 Å and 1 P at 2.68 Å, where P had 1 P at 2.26 Å and 3 Te at 2.43 to 2.47 Å (of which 1 Te is now 3.46 Å away), and lies 1.2 Å off the site, and 2 Te atoms have moved 0.8 to 0.9 Å off their sites.", "That near the conduction-band bottom, and at so high a charge, (−1/−2) and (−2/−3) may not lie in the gap at all, given the error of the correction for the cell's size.", "The charge −2 is stable by only 0.04 eV, which is within this method's error, so it may not be stable at all."]}, "run_times": {"this_property": ["Our DFT code, r²SCAN DFPT permittivity and Born charges with their ground state (20 atoms, 24 k-points, further k-points of its own for the field's response): 3.8 min on 16 vCPUs (Intel Xeon).", "Our DFT code, RPA@r²SCAN dielectric matrix at one q-point with its ground state (20 atoms, 1 k-point, 2,737 empty bands, 100 eV screening cutoff): 3.5 min on 16 vCPUs (Intel Xeon).", "Our DFT code, DD-RSH-CAM single point (20 atoms, 24 k-points): 3.5 min on 32 vCPUs (Intel Xeon).", "Our DFT code, DD-RSH-CAM's screened stand-in single point with band energies (20 atoms, 24 k-points, bands at 6 k-points): 8.0 min on 32 vCPUs (Intel Xeon).", "Our DFT code, r²SCAN single point (20 atoms, 18 k-points): 14 s on 4 vCPUs (Intel Xeon).", "Our DFT code, r²SCAN single point (20 atoms, 60 k-points): 16 s on 16 vCPUs (AMD EPYC).", "Our DFT code, r²SCAN single point with band energies, 4 runs (20 atoms): from 18 s (36 k-points, bands at 4 k-points) to 29 s (18 k-points, bands at 70 k-points) on 16 vCPUs, summing to 96 s.", "Our DFT code, r²SCAN single point with band energies (20 atoms, 18 k-points, bands at 8 k-points): 21 s on 4 vCPUs (Intel Xeon).", "Our DFT code, HSE06 single point with band energies (20 atoms, 24 k-points, bands at 6 k-points): 9.5 min on 32 vCPUs (Intel Xeon).", "Our DFT code, r²SCAN DFPT Γ-point phonons, permittivity and Born charges with their ground state (20 atoms, 24 k-points, further k-points of its own for the field's response): 1.8 min on 16 vCPUs (AMD EPYC).", "pydefect, finite-size charge corrections, 26 runs: 1 to 4 s each on 4 vCPUs (AMD EPYC), summing to 65 s.", "Its runs, timed or not, include those on the perfect crystal, and the semilocal search for the defect's structures."]}}